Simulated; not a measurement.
{"formula": "SrLa2B18", "space_group": "P4/mmm", "property": "optical response and colour of a metal", "method": {"name": "r²SCAN", "program": "dft", "known_error": "In our tests on 21 metals, its reflectance near 633 nm missed the measured one by 4 percentage points in the median, but by 19 to 28 in copper, TiN and AuAl₂, and in an earlier test by 38 in VN."}, "notes": ["The spectrum is that of independent particles, without local fields or spin–orbit coupling. The free electrons' damping isn't calculated, but taken as 0.1 eV. The transitions between bands are smeared by 0.1 eV, and their lifetimes, which would smooth peaks and dips, are left out.", "A reflectance is a flat surface's at normal incidence, and the colour is that of its mirror reflection in daylight. They and ε are means over polarisations. The film is free-standing and has that mean ε, and the sunlight is AM1.5G. The sphere is far smaller than the wavelength, and a value for a range is a mean over photon energy. The dip is the lowest clear local minimum from 390 to 750 nm, and its place is only rough.", "r²SCAN misplaces the f levels of La, so the transitions from or to them are unreliable.", "The lowest plasmon is taken as the first energy at which ε₁ rises through zero with an ε₂ under 2, or under 5 if that zero is sharp. The strongest peak of energy loss can lie far higher."], "values": {"unscreened_plasma_energy_of_free_electrons_eV": 4.5, "least_unscreened_plasma_energy_over_polarisations_eV": 3.61, "polarisation_of_plasmon_and_onset": "across c", "lowest_plasmon_eV": 1.57, "interband_onset_eV": null, "width_of_clear_window_above_plasmon_eV": 0.45, "reflectance_percent": {"450 nm": 27, "550 nm": 25, "633 nm": 15, "650 nm": 13}, "permittivity_at_633_nm": {"ε1": 4.8, "ε2": 1.1}, "dip_in_reflectance": {"wavelength_nm": 710, "reflectance_percent": 7}, "interband_ε2": {"0.5 eV": 4.3, "0.75 eV": 17, "1 eV": 4.3, "1.25 eV": 1.9, "1.5 eV": 0.95, "2 eV": 0.99, "3 eV": 5.4, "5 eV": 8.7}, "colour_CIELAB": {"L*": 55, "a*": -10, "b*": -7, "C*": 12}, "sunlight_absorbed_by_an_opaque_piece_percent": 55, "daylight_through_a_10_nm_film_percent": 68, "width_of_hyperbolic_range_eV": 0.0, "absorption_of_a_small_sphere_in_water_um2_per_um3": {"400 to 700 nm": 7.5, "700 to 1350 nm": 23}, "mean_interband_ε2_from_800_to_2500_nm": 6.8}, "structure": {"cell": {"a": 4.161, "c": 12.492}, "sites": [["Sr", "1a", 0, 0, 0], ["La", "2g", 0, 0, 0.3351], ["B", "2h", 0.5, 0.5, 0.0676], ["B", "2h", 0.5, 0.5, 0.2668], ["B", "2h", 0.5, 0.5, 0.4002], ["B", "4o", 0.2003, 0.5, 0.5], ["B", "8t", 0.2014, 0.5, 0.1674]], "relaxed_in": "r²SCAN", "starting_structure": "a guess, made by putting other elements into another crystal's structure, and relaxing or resizing it with learned potentials"}, "ground_state": {"method": "r²SCAN", "program": "dft", "energy_above_hull_meV_per_atom": 0, "magnetic_order": "none"}, "notes_on_the_results": {"notes": ["The free electrons' plasma energy is 4.50 eV (4.9 across c and 3.6 along c). The plasmon is given for light polarised across c, where the crystal conducts best. With the transitions between bands, the lowest plasmon lies at 1.57 eV, where that polarisation's ε₁ rises through zero and ε₂, with the free electrons' part, is 0.78. By axis, the lowest plasmons are: 1.57 eV across c and 1.69 eV (a zero at 0.51 eV is too damped) along c.", "Up to 8 eV, the mean ε₂ of the transitions between bands has local peaks of 22 at 0.7 eV, 9.4 at 4.7 eV and 7.8 at 7.0 eV. For light polarised across c, the ε₂ of the transitions between bands is already over 1 at 0.3 eV, the lowest energy that is looked at, so no onset is given. But it falls under 1 higher up. Counting only energies below 5 eV, it stays there longest from 0.49 eV, and that stretch ends at 2.02 eV. It stays under 1 from the plasmon up to 2.02 eV, which is a clear window of 0.45 eV.", "At 633 nm, depending on the polarisation, it reflects 16% across c and 13% along c, a contrast of 3 points.", "Between 0.5 and 5 eV, a small sphere of it in water absorbs with its most prominent peak at 1.38 eV, where its cross-section for each volume is 99 μm² per μm³ and ε is −3.4 + 1.1i for the polarisation that absorbs most. The sphere's plasmon needs ε₁ near −3.5 and a small ε₂.", "From 7.64 eV to 7.92 eV, ε₁ is negative for one polarisation and positive for another, and that is the widest of several such stretches. But to count as hyperbolic it has to be larger in size than ε₂ in both, and no such range is 0.05 eV wide. Within that stretch it comes nearest at 7.76 eV, where ε is −0.32 + 6.3i across c and 0.37 + 6.1i along c."]}, "run_times": {"this_property": ["r²SCAN single point with independent-particle optics (21 atoms, 288 k-points, 147 bands, k·p interpolation between the k-points): 1.9 min on 4 vCPUs (AMD EPYC)."]}}